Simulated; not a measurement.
{"property": "adsorption energy", "adsorbate": "AlMe2Cl", "adsorbate_name": "chlorodimethylaluminium", "adsorbate_formula": "C2H6AlCl", "surface": "bare Mo(110)", "series": ["Adsorption of the methylaluminium chlorides on bare Mo(110), changing the number of Cl", "Adsorption of compounds of Al on bare Mo(110), changing the ligands", "Adsorption of AlMe2Cl on the close-packed faces of bare metals, changing the metal", "Adsorption of AlMe2Cl on the metals, nitrides and oxides that meet in selective deposition, changing the surface"], "definition": "The energy of the slab with one adsorbate, less those of the relaxed clean slab and the free adsorbate, so that a negative one means binding. It has no zero-point, thermal or spin–orbit term.", "method": "Plane-wave PAW DFT, with a dipole correction and Gaussian smearing of 0.2 eV, extrapolated to none. r²SCAN+rVV10 relaxed the slabs at a cutoff of 570 eV with a Γ-centred 3×3 mesh. rev-vdW-DF2 and vdW-DF2 each relaxed the lowest structure and its references again, with no search of its own (so a looser form may be lower in it) and with the slab scaled to its own lattice, at 510 eV (570 for vdW-DF2). The free adsorbate is in a box, at Γ with 0.01 eV of smearing, relaxed from a conformer that the learned potential OrbMol chose. The DFT code's cutoffs are the middle of a smooth edge, and its single points have its search for lower electronic states. The slab's runs have no spin.", "slab": "The slab was cut from the bulk crystal, with 4 atomic layers. The lowest 2 are held at the bulk's places. Its cell has 64 Mo, and one adsorbate on one side, which is 0.89 per nm².", "search": "The learned potential PET-MAD with D3 and another learned potential proposed poses from 240 starts and 72 further moves. DFT took a few steps in 21 trials, and went on to relax 9. The search was for the whole molecule, and didn't look for its reactions, whose products may lie much lower. Starts were put in contact, so a barrier may lie between the gas and a structure here.", "known_errors": "Against 16 measured energies of NH₃ and small organic molecules on Cu, Ag, Au and Pt, r²SCAN+rVV10 failed our check. It missed them by 0.22 eV on average (31% of their mean), always binding too strongly, and changes between like cases by 0.22 eV (42%). The other methods' errors in the energies were 11% in rev-vdW-DF2, 34% in vdW-DF2 and 55% in RPBE (4 cases). None of those adsorbates had Al or Cl. Against the RPA on its own structures, on Cu, Ru, Mo and TiN, r²SCAN+rVV10 bound molecules more strongly by 0.42 eV on average (44%, in 38 cases), and atoms and radicals by 0.45 eV (12%, in 17). rev-vdW-DF2 did so by 21% and 13%. In 70 random cases, two searches that were at least as thorough as this one differed by over 0.05 eV in five (by up to 1.2 eV, or about 50%), and in a sixth only one of them found a minimum with the molecule whole. So a lower structure is missed in a few per cent or more. In 25 cases, 1.3 to 2 times the area moved the energy by 0.02 eV on average (1%), and 0.19 at most. On ten metallic faces two more held layers moved CO's and O's energies by 0.06 eV on average (2%), and by 0.13 at most.", "notes": ["The energies count from a single molecule, but its vapour can be largely dimers or larger clusters, from which it would bind less strongly."], "adsorption_energy_eV": {"r²SCAN+rVV10": -2.3, "rev-vdW-DF2": -2.02, "vdW-DF2": null}, "why_null": {"vdW-DF2": "It didn't keep this form in that functional. It is split into C2H6Al (bonded to the surface's Mo) and Cl (bonded to the surface's Mo). Within the adsorbate 1 Al–Cl bond opened."}, "agreement": "The 2 functionals agree on the sign. They span 0.28 eV, or 12% of r²SCAN+rVV10's value.", "the_same_from_half_of_[AlMe2Cl]2_eV": {"r²SCAN+rVV10": -1.59, "rev-vdW-DF2": -1.38, "vdW-DF2": null}, "lower_product_from_another_start": {"about": "So in r²SCAN+rVV10 the whole adsorbate is at best metastable. The barrier to this wasn't calculated and may be high, and other products may lie lower.", "binding": "It is split into C2H6Al (bonded to the surface's Mo) and Cl (bonded to the surface's Mo). Within the adsorbate 1 Al–Cl bond opened.", "energy_from_the_same_zero_eV": {"r²SCAN+rVV10": -2.77, "rev-vdW-DF2": -2.49, "vdW-DF2": -1.46}}, "log10_of_the_desorption_rate_per_s": {"about": "Only an estimate, which takes the binding energy for the barrier. Its prefactor of 1e16 per second is assumed, and could be off by two or three powers of ten. Each 0.1 eV of error in the energy is about another, and r²SCAN+rVV10 mostly binds too strongly, so the true rate is probably higher, and may lie outside the range. A reaction may come first.", "150 °C": {"r²SCAN+rVV10": -11, "range_over_the_functionals": [-11, -8]}, "300 °C": {"r²SCAN+rVV10": -4, "range_over_the_functionals": [-4, -2]}}, "in_r²SCAN+rVV10": {"geometry": {"about": "A bond here is a distance within 0.4 Å of the sum of two covalent radii, or 0.3 Å with H.", "binding": "Its Al is bonded to 3 Mo of the surface; its Cl is bonded to 1 Mo of the surface.", "bonds_to_the_surface": {"adsorbate Al (which had bonds to 2 C and 1 Cl) to surface Mo": {"ang": [2.71, 2.71, 2.74], "bond_index_ICOBI": [0.28, 0.28, 0.28]}, "adsorbate Cl (which had bonds to 1 Al) to surface Mo": {"ang": [2.6], "bond_index_ICOBI": [0.27]}}, "height_of_its_lowest_Al_over_the_outermost_Mo_ang": 2.18, "its_most_changed_bonds_free_and_adsorbed_ang": {"Al–Cl": [[2.112, 2.298]], "Al–C": [[1.937, 1.983], [1.937, 1.982]], "C–H": [[1.094, 1.115], [1.094, 1.115], [1.091, 1.094], [1.091, 1.094]]}, "angles_free_and_adsorbed_deg": {"at its bonded Al": [[116.4, 116.5, 127.1], [108.5, 108.6, 122.2]]}, "largest_move_in_the_slab_but_for_H_ang": {"Mo": 0.11}, "shortest_distance_to_its_periodic_images_ang": 6.72}, "parts_of_the_energy_eV": {"straining_the_slab": 0.16, "straining_the_adsorbate": 0.7, "joining_the_two_in_those_shapes": -3.16}, "rVV10's_term_within_the_whole_eV": -0.54, "bader_charges_e": {"warning": "Some basins in these runs were ill defined or lay off the nuclei, so these charges are less sure than usual.", "net_on_the_adsorbate's_atoms": -0.32, "at_its_closest_bonds_before_and_after": {"adsorbate Al (which had bonds to 2 C and 1 Cl)": [2.36, 2.01], "adsorbate Cl (which had bonds to 1 Al)": [-0.85, -0.79], "surface Mo": [-0.07, 0.03]}}, "dipole_of_the_free_adsorbate_debye": 2.09, "work_function_clean_and_covered_eV": [4.74, 4.24], "d_band_centre_of_the_clean_site_from_the_fermi_level_eV": {"Mo": -0.22}, "other_relaxed_structures": [{"binding": "Its Cl is bonded to 1 Mo of the surface; its Al is bonded to 3 Mo of the surface; 1 of its C is bonded to 1 Mo of the surface.", "closest_bonds": ["adsorbate Cl (which had bonds to 1 Al) to surface Mo, 2.53 Å", "adsorbate Al (which had bonds to 2 C and 1 Cl) to surface Mo, 2.76 Å"], "energy_from_the_same_zero_eV": -2.28}], "structure": {"about": "In Å, from the slab's nearest atom, with z along the outward normal.", "cell_ang": [[10.891, 0.0, 0.0], [-3.63, 10.268, 0.0], [0.0, 0.0, 28.0]], "adsorbate": ["Al 0.45 1.67 2.09", "C 2.05 2.66 2.70", "H 2.78 3.15 2.02", "H 2.67 1.96 3.28", "H 1.72 3.48 3.35", "C 0.05 -0.17 2.71", "H 0.90 -0.52 3.29", "H -0.16 -1.03 2.02", "H -0.84 -0.13 3.34", "Cl -1.40 2.98 2.46"], "nearest_atoms_of_the_slab": ["Mo 0.00 0.00 0.00", "Mo 1.87 2.65 0.00", "Mo -0.92 2.63 -0.07", "Mo 0.93 -2.55 -0.11", "Mo 4.58 2.62 -0.11", "Mo 3.66 5.20 -0.11", "Mo -1.81 -2.53 -0.11", "Mo -3.64 2.62 -0.10", "Mo -1.81 5.21 -0.10", "Mo 0.93 5.22 -0.12", "Mo -2.74 0.03 -0.12", "Mo 2.75 0.04 -0.12"]}}, "as_the_other_functionals_relaxed_it": {"rev-vdW-DF2": {"lattice_longer_by_percent": 0.1, "bond_from_its_Al_to_Mo_ang": 2.72}}, "orbital_levels_from_the_vacuum_eV": {"about": "An empty level within 1.2 eV of the vacuum is left out.", "r²SCAN+rVV10": {"free_adsorbate": {"highest_filled": -6.88}}}, "runs_below": "They are those on the slab with its adsorbate, and any that ran out of memory. The references' had like inputs, and are left out with their warnings. The first steps were stopped after six on purpose, which the DFT code can call a failure.", "run_times": ["relaxations with a learned potential, and not DFT, 2 runs (74 atoms): 2 to 33 s each on one shared H100.", "anneals by molecular dynamics, and relaxations with a learned potential, and not DFT (74 atoms): 31 s on one shared H100.", "search for poses with the learned potential PET-MAD-S 1.6.0 and D3 (74 atoms): 693 s on 16 vCPUs (AMD EPYC).", "r²SCAN+rVV10 first steps from several poses in the DFT code, 6 runs (74 atoms): 691 to 1,415 s each on 8 vCPUs (AMD EPYC).", "r²SCAN+rVV10 relaxation, 8 runs (74 atoms): 396 to 1,811 s each on 8 vCPUs (AMD EPYC).", "run in the DFT code that needed more memory, 3 runs: 62 to 358 s each on 8 vCPUs (AMD EPYC).", "r²SCAN+rVV10 single point (74 atoms): 288 s on 16 vCPUs (AMD EPYC).", "r²SCAN+rVV10 single point, 2 runs (74 atoms): 286 to 302 s each on 8 vCPUs (AMD EPYC).", "rev-vdW-DF2 relaxation, 2 runs (74 atoms): 248 to 294 s each on 8 vCPUs (AMD EPYC).", "rev-vdW-DF2 single point, 2 runs (74 atoms): 81 s each on 8 vCPUs (AMD EPYC).", "vdW-DF2 relaxation, 2 runs (74 atoms): 977 to 1,668 s each on 8 vCPUs (AMD EPYC).", "vdW-DF2 single point, 2 runs (74 atoms): 57 s each on 16 vCPUs (AMD EPYC)."]}